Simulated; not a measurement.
{"formula": "Nb9WO25", "space_group": "C2", "property": "magnetic ground state among collinear orders", "method": {"name": "r²SCAN+U (U = 3 eV on W)", "program": "dft", "known_error": "On oxides and halides with a U in our tests, it told rightly whether a magnet has a net moment or is an antiferromagnet in 158 of 184, missed measured ordered moments by 0.3 μB on average, and gave an order to 10 of 11 that really have none. Its competing phases and elements may have used any of our builds. Put on one zero, their energies agreed within 0.13 meV per atom in nine of ten, but about one magnetic run in fifty ended in another state."}, "notes": ["The moments are spins alone, and a site's is that within a sphere whose radius is about 0.4 of its atom's shortest bond.", "A label such as Nb1 counts that element's sites, in the structure's order.", "The values with spin–orbit coupling rest on a further run, with no atom moved and the spins started along c. All the others leave it out.", "The polarisation is averaged over about 0.1 eV."], "caution": "Some of these results are doubtful; see the notes after them.", "values": {"magnetic_order": "ferromagnetic", "kind_of_order_is_decided_in_this_method": false, "net_moment_μB_per_formula_unit": 0.93, "magnetisation_T": 0.022, "site_moments_μB": {"Nb1": 0.13, "Nb2": 0.05, "Nb5": 0.05}, "spin_polarisation_at_fermi_level_percent": 74, "with_spin_orbit": {"net_spin_moment_μB_per_formula_unit": 0.94}, "without_it_on_the_same_k_points": {"net_spin_moment_μB_per_formula_unit": 0.95}, "list_of_orders": [{"order": "parallel spins", "energy_meV_per_magnetic_atom": 0}, {"order": "no moments", "energy_meV_per_magnetic_atom": 61}]}, "structure": {"cell": {"a": 22.495, "b": 3.821, "c": 15.907, "beta": 135}, "sites": [["Nb", "2a", 0, 0, 0], ["Nb", "4c", 0.0968, 0.9741, 0.3178], ["Nb", "4c", 0.1243, 0.9631, 0.8076], ["Nb", "4c", 0.1833, 0.4779, 0.559], ["Nb", "4c", 0.2209, 0.9673, 0.1242], ["W", "2b", 0, 0.2204, 0.5], ["O", "2a", 0, 0.4793, 0], ["O", "4c", 0.0157, 0.97, 0.7371], ["O", "4c", 0.0498, 0.9763, 0.1672], ["O", "4c", 0.0573, 0.4738, 0.4832], ["O", "4c", 0.0741, 0.9672, 0.6314], ["O", "4c", 0.1111, 0.4737, 0.3633], ["O", "4c", 0.1173, 0.9721, 0.0675], ["O", "4c", 0.1486, 0.4666, 0.8076], ["O", "4c", 0.159, 0.9744, 0.5104], ["O", "4c", 0.1769, 0.9675, 0.9639], ["O", "4c", 0.213, 0.973, 0.3899], ["O", "4c", 0.2214, 0.4705, 0.7057], ["O", "4c", 0.2479, 0.9675, 0.859]], "relaxed_in": "r²SCAN+U (U = 3 eV on W)", "starting_structure": "a guess, made by putting other elements into another crystal's structure, and relaxing or resizing it with learned potentials"}, "ground_state": {"method": "r²SCAN+U", "program": "dft", "energy_above_hull_meV_per_atom": 0}, "notes_on_the_results": {"notes": ["A rougher run with slight opposed spins ended close enough in energy to parallel spins that those may not be the lowest, so the kind of order isn't decided.", "By their coarse meshes of k-points, the list's energies can be several meV off.", "The lowest calculated mixture of competing phases rests on the fitted energy of W, with which that metal's compounds are usually off by 0.1 eV for each of its atoms, and seldom by over 0.3. Alloys and other metal-rich compounds of W are left out in r²SCAN+U, and one of them might lower the mixture.", "The pairs that O bridges at over 140° are Nb–O–Nb at 3.82 Å (180°).", "This is the lowest state found from 11 collinear starts. The list's distances and energies, per magnetic atom, are from rougher runs with fewer k-points, on the structure relaxed from parallel spins. With the two compared states relaxed and with the full k-points, the best other state lies 50 meV per magnetic atom higher. Most of the moment lies outside the spheres of the atoms that count as magnetic, so these energies aren't couplings between those atoms' spins. One rougher run, whose opposed spins are slight within the atomic spheres, ended 4.2 meV per magnetic atom above parallel spins, and isn't counted among the other states. So parallel spins may lead by less or not at all. The atoms that count as magnetic here are 1/9 of the Nb.", "The ground state's Fermi level lies about 0.2 eV above a gap of about 2.7 eV, with 1 electron between them for every 35 atoms. A functional without exact exchange, or a high symmetry, can spread out a carrier that the real crystal traps. It isn't a half-metal: the minority spin has a gap of 2.79 eV, but the Fermi level lies 0.11 eV above it.", "The crystal comes out as a metal with its U, which suits insulators: a U favours moments, and an order of charges or orbitals that would open a gap can be missed."]}}